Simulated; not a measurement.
{"material": "amorphous B₆₉C₃₁ at 2.101 g/cm³", "nominal_atomic_percent": {"B": 69.0, "C": 31.0}, "how_its_cells_were_made": "Learned potentials (NEPs) cooled 6 melts of about 100 atoms (starting temperature 2900 to 3300 K) at 6.3 to 29 K/ps, at the stated density. Of several coolings of each, the amorphous one of lowest energy was annealed by the learned potential PET-MAD. The amorphous ones were 6 from NEP89. VASP, in r²SCAN+rVV10 without spin, then relaxed each glass's atoms at 0 K. Springs hindered gas molecules from forming while it was hot. The density is an input. So fast a quench leaves far more dangling bonds than a real film has, and the composition may really crystallise or unmix.", "cell": "Number 3 of 6. One cell's values scatter about the glass's.", "atoms_in_the_cell": {"B": 68, "C": 31}, "structure": {"method": "A learned potential's quench, last relaxed in r²SCAN+rVV10 by our DFT code.", "cubic_cell_side_angstrom": 9.566, "positions_angstrom": {"B": [[0.07, 2.22, 4.06], [1.21, 2.01, 2.26], [8.06, 7.19, 8.76], [2.83, 3.81, 1.74], [1.19, 0.66, 9.26], [6.4, 3.08, 5.86], [3.27, 7.13, 3.79], [5.92, 3.13, 1.9], [9.13, 5.61, 5.34], [9.18, 0.94, 8.55], [6.77, 9.13, 2.27], [3.51, 1.87, 0.63], [3.5, 3.86, 5.12], [2.73, 4.19, 8.18], [7.26, 4.7, 0.18], [8.77, 6.99, 6.49], [8.97, 0.19, 0.46], [2.21, 1.96, 6.71], [4.25, 7.01, 8.14], [3.83, 3.01, 6.63], [6.71, 6.25, 3.25], [7.04, 5.1, 7.31], [5.8, 5.22, 4.36], [3.43, 4.9, 6.64], [3.54, 4.67, 0.08], [2.16, 0.25, 3.79], [5.02, 9.42, 4.11], [7.46, 3.85, 1.77], [6.51, 6.88, 1.71], [5.96, 3.07, 8.18], [4.74, 5.17, 8.5], [2.43, 7.03, 8.37], [8.74, 5.67, 7.79], [1.87, 5.61, 7.34], [4.57, 7.69, 0.41], [1.88, 8.11, 4.34], [4.31, 3.34, 1.09], [0.4, 7.38, 4.03], [4.39, 8.22, 2.93], [3.13, 6.67, 6.72], [3.18, 7.72, 5.47], [8.9, 5.78, 9.48], [4.69, 7.77, 4.59], [7.3, 2.1, 1.39], [4.91, 8.62, 8.42], [3.55, 0.98, 4.65], [5.04, 9.33, 0.6], [4.29, 9.16, 5.74], [5.58, 1.23, 7.44], [3.73, 0.28, 2.88], [0.68, 0.06, 7.64], [2.57, 8.42, 2.73], [8.08, 2.13, 8.9], [4.59, 3.6, 2.76], [9.13, 8.56, 8.73], [1.37, 8.39, 8.71], [7.29, 7.71, 4.44], [1.1, 5.75, 1.97], [8.26, 6.37, 2.25], [1.14, 8.02, 1.8], [7.2, 0.86, 4.52], [6.06, 6.09, 6.17], [6.46, 0.72, 0.22], [0.35, 3.73, 0.71], [2.02, 5.5, 9.23], [7.65, 4.82, 3.22], [2.48, 9.32, 5.49], [3.56, 6.39, 0.06]], "C": [[0.95, 1.29, 3.48], [5.31, 2.63, 6.84], [6.56, 1.74, 8.68], [0.17, 6.93, 2.57], [2.34, 5.06, 2.57], [8.72, 7.23, 5.01], [6.87, 4.55, 5.69], [7.48, 6.63, 7.37], [4.35, 4.6, 3.94], [6.24, 4.53, 8.56], [1.63, 2.81, 1.1], [8.37, 3.29, 0.54], [2.3, 2.71, 8.03], [8.2, 4.47, 4.76], [4.97, 9.44, 7.18], [5.98, 6.86, 4.74], [1.69, 0.47, 6.6], [3.09, 2.42, 5.34], [0.69, 8.8, 0.53], [7.62, 6.3, 0.7], [3.25, 5.59, 3.45], [0.66, 5.24, 0.52], [4.65, 5.94, 7.01], [6.78, 9.22, 3.87], [0.33, 5.68, 6.73], [2.17, 1.92, 9.37], [4.04, 0.7, 1.37], [5.51, 8.12, 1.73], [8.48, 3.02, 4.65], [7.61, 0.52, 1.32], [7.43, 2.19, 5.09]]}}, "density": {"method": "It's an input.", "g_per_cm3": 2.1}, "pressure": {"method": "The static pressure at that density, in r²SCAN+rVV10 by our DFT code.", "known_error": "It was within 1.5 GPa of VASP's in 19 films. It depends on the quench, and isn't a prediction of a deposited film's stress.", "gpa": -6.9}, "thermal_conductivity": {"method": "Calculated by the harmonic theory of Allen and Feldman, in r²SCAN+rVV10 without spin, by our plane-wave PAW DFT code. That relaxed the cell's atoms again at its volume, to 0.003 eV/Å, and found its force constants by perturbation theory, at 500 eV and the k-point (¼, ¼, ¼). They were interpolated to 4×4×4 wavevectors. The long-ranged forces of the Born charges are left out in this cell, where the filled and empty levels at that k-point, which may be a defect's, lie within 0.5 eV, and the levels there are smeared by 0.05 eV. A mode's diffusivity sums its couplings to the others by the heat flux, and we gave that sum's delta function a Gaussian's standard deviation of 2.2 meV, which is four spacings of the lower half of the modes. The modes have Bose–Einstein statistics, and the structure is frozen at every temperature. Anharmonicity, the long free paths of sound waves, any electrons' heat and a film's interfaces are left out.", "known_error": "It failed its check, and can read far too low. For 17 films of silicon nitride, silicon and carbon at room temperature, it gave a median 0.7 of the measured value, and 0.4 to 1.0 for eight in ten. It told them apart no better than one constant does. Hydrogenated silicon came out at a third of the measured value, and a bulk diamond-like carbon at under a tenth. Three carbon films read 0.8 to 1.5 at room temperature, and 0.4 to 0.9 at 100 K.", "cautions": ["Some of these results are doubtful; see the notes after them."], "at_300_k_w_per_m_k": 1.43, "along_x_y_and_z_at_300_k_w_per_m_k": [1.32, 1.53, 1.44], "by_temperature_w_per_m_k": {"100 K": 0.413, "150 K": 0.73, "200 K": 1.02, "250 K": 1.25, "300 K": 1.43, "400 K": 1.68, "500 K": 1.83, "600 K": 1.92}, "notes_on_the_results": {"cautions": ["In this cell, halving or doubling the Gaussian changes the value at 100 K by 25%."]}}, "run_times": ["r²SCAN+rVV10 relaxation, perturbation theory and Allen–Feldman sums in our DFT code (99 atoms): 280 s on 16 vCPUs (AMD EPYC)."]}